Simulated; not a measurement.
{"formula": "HfFeP", "space_group": "P-62m", "property": "electric field gradients and quadrupole couplings", "method": {"name": "r²SCAN", "program": "dft", "known_error": "In our tests on 74 crystals, none a known magnet or with a U, 83 quadrupole couplings lay typically 10% from the measured ones, but small ones can be far off, and in four salts with nearly degenerate d orbitals Fe's Mössbauer splittings were mostly 1.6 to 3 times too large."}, "notes": ["The gradients are for atoms at rest. Vzz is the tensor's principal value of largest size. A coupling is the size of eQVzz/h, for the isotope's tabulated quadrupole moment Q (Stone, IAEA, INDC(NDS)-0833, 2021). A site's number counts its element's sites in the structure's order.", "Spin–orbit coupling is left out, which can move the gradients at and beside Hf. In our tests it moved some heavy elements' by next to nothing, and Bi's in Bi₂Se₃ by over half.", "The remaining notes are on the crystal's structure and ground state.", "r²SCAN can give a metal moments that are too large, or that the real one lacks, and can choose the wrong order."], "caution": "Some of these results are doubtful; see the notes after them.", "values": {"sites": {"Hf": {"Vzz_1e21_V_per_m2": 7.68, "asymmetry": 0.67, "Vzz_axis": "at right angles to c", "isotope": "177Hf", "quadrupole_coupling_size_MHz": 626, "highest_NQR_line_MHz": 128}, "Fe": {"Vzz_1e21_V_per_m2": -1.68, "asymmetry": 0.45}, "P1": {"Vzz_1e21_V_per_m2": 0.6, "asymmetry": 0.13}, "P2": {"Vzz_1e21_V_per_m2": -3.37, "asymmetry": 0.13}}}, "structure": {"cell": {"a": 6.449, "c": 3.499}, "sites": [["Hf", "3f", 0.4058, 0, 0], ["Fe", "3g", 0.7496, 0, 0.5], ["P", "1a", 0, 0, 0], ["P", "2d", "1/3", "2/3", 0.5]], "relaxed_in": "r²SCAN", "starting_structure": "a calculated one from the Alexandria database"}, "ground_state": {"method": "r²SCAN", "program": "dft", "energy_above_hull_meV_per_atom": 0, "magnetic_order": "antiferromagnetic"}, "notes_on_the_results": {"notes": ["At Fe, P1 and P2, a coarser mesh of k-points may change the gradient by up to a quarter, or by 0.04 × 10²¹ V/m² where it is small.", "The gradients are those of the magnetic state, whose order, uneven filling of the orbitals or slight distortion can give a site a gradient or an asymmetry that the structure's symmetry forbids. Where it makes a site's atoms differ, the largest is given. Vzz runs from +7.16 to +7.68 at Hf and from −1.68 to −1.51 at Fe. An NQR line leaves out the hyperfine field of that order, which would split it.", "The remaining notes are on the crystal's structure and ground state.", "A non-collinear magnetic order, of which none was calculated, is likely to be lower.", "In its magnetic order, a distortion shifts atoms by up to 0.02 Å, which is averaged out in the structure that is given."]}, "run_times": {"this_property": ["r²SCAN single point with electric field gradients, 2 runs (18 atoms, spin-polarised): 69 s (360 k-points) and 2.0 min (728 k-points) on 16 vCPUs (AMD EPYC)."]}}